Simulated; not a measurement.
{"film": "amorphous In–Ga–Zn oxide (In:Ga:Zn = 2:1:3)", "defect": "one added H", "method": "Plane-wave PAW DFT in VASP 6.6.1, with the potentials In_d, Ga_d_GW, Zn, O and H, at 450 eV, in a periodic amorphous cell of about 72 metal atoms, made self-consistent at the one k-point (¼, ¼, ¼). Each run begins with a rough one in PBEsol, which in a charged cell gives a BRMIX warning, as it starts from neutral atoms. Every run is a single point at a structure that r²SCAN relaxed in our DFT code, in a cell that a learned potential had quenched. A defect's structure is a minimum from a search about one site. It needn't be the lowest there, nor its charge the stable one. The cell has one defect for about 100 O, and a uniform background cancels any charge. Its O are matched to the perfect film's by the least movement, which also names any vacant site, and a distance from the defect is from the nearest of that site and its H. The O K edge is the absorption of X-rays by one O's 1s electron, in the dipole approximation, as the mean of three polarisations. The cell is made self-consistent, without spin, with a whole 1s electron or half of one taken from that O and from the cell, in the meta-GGA r²SCAN or LAK. With that density held, the empty levels are found at four special k-points. A line's energy is its level, plus the cost in total energy of the whole hole in the same functional, plus one constant for each method, which puts crystalline ZnO's highest peak at 537.6 eV, the median of seven published spectra, which span 1.1 eV. Lines are Gaussians, 1 eV wide at half height, and there are no vibrations or excitations of a second electron. Everything is for 528 to 548 eV. The edge is where the cross-section first reaches 0.25 Mb, the mean energy is weighted by it, and a peak is a maximum that stands out by 3% of the highest. An initial-state shift is the depth of r²SCAN's 1s level with no hole, less the mean in the perfect cell. For that, the levels of the half of the atoms that lie furthest from the defect are aligned with the perfect cell's. The O is the hydroxyl's, or at a vacancy the one within 4 Å whose level the vacancy changes most, up or down. It's compared with the O at the same site of the perfect film. A film's spectrum would be the mean over all its O. The initial-state shifts aren't corrected for the charged defect's periodic images or background. In, Ga and Zn count as bonded to O within 2.65, 2.35 and 2.5 Å, and to H within 2.45, 2.2 and 2.25, and H to O within 1.3.", "film's_making": "The film is modelled by 7 cubic, periodic and stoichiometric cells of 162 atoms, with no surface and no hydrogen of their own. A learned potential cooled each from a melt, at 10 K/ps from 1,900 to 700 K, at no pressure. 3 more of this film's cells were dropped for beginning to crystallise. r²SCAN relaxed the cells to zero pressure, though a cube keeps a shear stress of about 1 GPa, and aged them: it put a vacancy (neutral, and +2) or a proton at each O, or a hydride beside each metal atom, relaxed, undid that and relaxed again, and kept any form that was over 0.04 eV lower with no O–O or metal–metal bond. A wider search can still find lower ones. A sputtered or ALD film isn't made so, and its structure may differ.", "known_errors": "At three sites in r²SCAN with a whole hole, a 3×3×3 mesh in place of the four k-points changed the cross-section by 1% on average, and moved the edge and peaks by at most 0.1 eV, though a faint peak can come or go. No larger cell was tried, and no second code has repeated a spectrum.", "lab_check": "Six measured peaks of crystalline β-Ga₂O₃, In₂O₃ and Mg(OH)₂ were compared with our nearest ones. On the scale that we had fixed beforehand, from the highest peaks of ZnO and MgO, r²SCAN's with a whole hole were 1.0 eV off on average, or 30% of the peaks' spacing, which misses our bar of 15%. That matched different peaks of MgO, so after seeing the spectra we set the scale here on ZnO alone. On it the miss is 0.5 eV (15%) with a whole hole in either functional, which is no fresh test. Half a hole does as well on the oxides, but gives no separate first peak in the hydroxide. The heights weren't checked, and we found no measured spectrum of a film like these or of a defect.", "series": "O K edges: added H atoms in amorphous In–Ga–Zn oxide (In:Ga:Zn = 2:1:3)", "cell": {"name": "cell 1, site 143", "atoms_with_no_defect": "In24 Ga12 Zn36 O90", "side_Å": 12.56, "film's_density_g/cm³": 6.06}, "charge": "+1", "hydrogen_is": "a hydroxyl", "atoms_within_4_Å_of_the_defect_or_described_below,_by_their_numbers_in_this_cell,_xyz_in_Å": "H 162: 0.00 0.00 0.00; O 99: -0.69 0.50 -0.57; O 85: 0.76 -0.64 1.09; Zn 50: -1.70 1.02 1.07; Zn 43: 1.49 -1.77 -0.33; Zn 37: -0.27 2.53 -0.82; Zn 46: -1.44 -0.04 -2.33; Ga 33: 1.31 0.72 2.33; Zn 38: -0.15 -2.11 2.02; Zn 59: 1.23 0.45 -2.62; O 160: -0.68 1.08 2.65; O 81: 1.44 -1.37 -2.19; O 83: 1.49 2.19 -1.55; O 132: 0.14 -3.26 -0.77; O 143: -1.78 2.86 0.40; O 126: -3.30 0.00 1.37; O 79: -0.34 1.31 -3.43; O 119: -1.59 -1.94 -2.71; O 72: -2.95 1.13 -1.94; In 1: -2.04 -3.01 -0.86; O 118: -1.75 -3.12 1.29; O 98: 3.21 0.65 2.07; O 103: 1.42 2.59 2.52; O 73: 3.33 -2.03 0.23", "O": "atom 99", "is": "a hydroxyl's O", "neighbours_(and_how_many_O_each_metal_has)": "Zn at 1.98 Å (4 O), Zn at 2.00 Å (4 O), Zn at 2.09 Å (4 O); H at 1.022 Å", "from_the_defect_Å": 1.02, "in_the_perfect_film": "Zn at 1.90 Å (4 O), Zn at 1.92 Å (5 O), In at 2.17 Å (6 O), Zn at 2.50 Å (5 O)", "moved_from_there_Å": 1.37, "initial-state_shift_in_r²SCAN_eV": 0.38, "of_which_the_change_from_the_perfect_film_eV": 1.4, "absorption_in_the_perfect_film": {"cross-section_in_Mb_at_every_0.5_eV_from_528_eV": {"r²SCAN, whole hole": "0.00 0.00 0.00 0.01 0.03 0.08 0.17 0.29 0.48 0.67 0.69 0.66 0.64 0.68 0.67 0.60 0.58 0.58 0.55 0.60 0.75 0.80 0.79 0.75 0.69 0.64 0.60 0.55 0.55 0.54 0.51 0.48 0.40 0.36 0.38 0.39 0.36 0.33 0.32 0.32 0.33", "r²SCAN, half a hole": "0.00 0.00 0.01 0.04 0.08 0.15 0.23 0.37 0.56 0.68 0.69 0.68 0.68 0.73 0.72 0.68 0.66 0.61 0.60 0.70 0.81 0.89 0.94 0.90 0.83 0.77 0.71 0.68 0.69 0.68 0.66 0.57 0.49 0.47 0.48 0.45 0.41 0.39 0.39 0.39 0.39", "LAK, whole hole": "0.00 0.00 0.00 0.01 0.04 0.10 0.18 0.31 0.50 0.64 0.64 0.64 0.63 0.68 0.65 0.57 0.55 0.56 0.53 0.59 0.73 0.78 0.78 0.73 0.66 0.61 0.58 0.53 0.52 0.53 0.50 0.46 0.39 0.35 0.37 0.38 0.35 0.32 0.31 0.32 0.33"}, "peaks_in_eV_(and_Mb)": {"r²SCAN, whole hole": "532.8 (0.70), 534.7 (0.69), 538.4 (0.80), 545.4 (0.39)", "r²SCAN, half a hole": "534.7 (0.74), 539.0 (0.94)", "LAK, whole hole": "534.6 (0.68), 538.7 (0.78), 545.3 (0.38)"}, "edge_eV": {"r²SCAN, whole hole": 531.35, "r²SCAN, half a hole": 531.1, "LAK, whole hole": 531.29}, "mean_energy_eV": {"r²SCAN, whole hole": 538.75, "r²SCAN, half a hole": 538.89, "LAK, whole hole": 538.73}}, "absorption_with_the_defect": {"cross-section_in_Mb_at_every_0.5_eV_from_528_eV": {"r²SCAN, whole hole": "0.00 0.00 0.00 0.00 0.00 0.00 0.00 0.01 0.03 0.10 0.20 0.29 0.38 0.42 0.50 0.75 1.03 1.09 0.88 0.68 0.68 0.78 0.83 0.91 1.05 1.16 1.19 1.01 0.81 0.70 0.65 0.56 0.47 0.43 0.39 0.36 0.32 0.30 0.30 0.31 0.32", "r²SCAN, half a hole": "0.00 0.00 0.00 0.00 0.00 0.00 0.01 0.03 0.08 0.15 0.21 0.28 0.31 0.34 0.45 0.67 0.92 1.06 0.95 0.79 0.74 0.70 0.66 0.71 0.78 0.90 1.07 1.22 1.26 1.23 1.10 0.88 0.76 0.67 0.59 0.50 0.44 0.43 0.40 0.38 0.37", "LAK, whole hole": "0.00 0.00 0.00 0.00 0.00 0.00 0.00 0.01 0.03 0.10 0.20 0.29 0.37 0.41 0.48 0.71 1.00 1.08 0.89 0.68 0.67 0.78 0.85 0.91 1.03 1.10 1.13 0.97 0.78 0.67 0.64 0.57 0.48 0.43 0.39 0.35 0.33 0.30 0.30 0.31 0.31"}, "peaks_in_eV_(and_Mb)": {"r²SCAN, whole hole": "536.3 (1.11), 540.8 (1.21)", "r²SCAN, half a hole": "536.5 (1.06), 541.9 (1.26)", "LAK, whole hole": "536.4 (1.08), 540.9 (1.13)"}, "edge_eV": {"r²SCAN, whole hole": 533.29, "r²SCAN, half a hole": 533.27, "LAK, whole hole": 533.27}, "mean_energy_eV": {"r²SCAN, whole hole": 539.85, "r²SCAN, half a hole": 540.43, "LAK, whole hole": 539.86}}, "change_from_the_perfect_film_eV": {"edge": {"r²SCAN, whole hole": 1.94, "r²SCAN, half a hole": 2.17, "LAK, whole hole": 1.98}, "mean energy": {"r²SCAN, whole hole": 1.11, "r²SCAN, half a hole": 1.54, "LAK, whole hole": 1.14}}, "run_times": ["r²SCAN ground state, with core levels and field gradients, in VASP, 2 runs (162 to 163 atoms): 460 to 709 s each on 16 vCPUs (AMD EPYC).", "r²SCAN single point with a core hole, and its absorption at that density, in VASP, 2 runs (162 to 163 atoms): 2,185 to 4,297 s each on 16 vCPUs (AMD EPYC).", "r²SCAN single point with half a core hole, and its absorption at that density, in VASP, 2 runs (162 to 163 atoms): 2,166 to 2,200 s each on 16 vCPUs (AMD EPYC, Intel Xeon).", "LAK single point with a core hole, and its absorption at that density, in VASP, 2 runs (162 to 163 atoms): 1,758 to 3,338 s each on 16 vCPUs (Intel Xeon).", "LAK ground state, with core levels and field gradients, in VASP, 2 runs (162 to 163 atoms): 606 to 975 s each on 16 vCPUs (AMD EPYC, Intel Xeon)."]}